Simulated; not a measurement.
{"formula": "Sc3IrGa5", "space_group": "Amm2", "property": "optical response and colour of a metal", "method": {"name": "r²SCAN", "program": "dft", "known_error": "In our tests on 21 metals, its reflectance near 633 nm missed the measured one by 4 percentage points in the median, but by 19 to 28 in copper, TiN and AuAl₂, and in an earlier test by 38 in VN."}, "notes": ["The spectrum is that of independent particles, without local fields or spin–orbit coupling. The free electrons' damping isn't calculated, but taken as 0.1 eV. The transitions between bands are smeared by 0.1 eV, and their lifetimes, which would smooth peaks and dips, are left out.", "A reflectance is a flat surface's at normal incidence, and the colour is that of its mirror reflection in daylight. They and ε are means over polarisations. The film is free-standing and has that mean ε, and the sunlight is AM1.5G. The sphere is far smaller than the wavelength, and a value for a range is a mean over photon energy.", "The lowest plasmon is taken as the first energy at which ε₁ rises through zero with an ε₂ under 2, or under 5 if that zero is sharp. The strongest peak of energy loss can lie far higher. Over 8 eV ε₁ often grazes zero, so the plasmon can be many eV wide, and another zero could have counted. Its energy hasn't been tested against measurement."], "structure": {"cell": {"a": 4.128, "b": 11.831, "c": 6.419}, "sites": [["Sc", "2a", 0, 0, 0], ["Sc", "4d", 0, 0.2125, 0.3284], ["Ir", "2b", 0.5, 0, 0.3056], ["Ga", "2a", 0, 0, 0.5317], ["Ga", "4e", 0.5, 0.1321, 0.6423], ["Ga", "4e", 0.5, 0.1592, 0.0411]], "relaxed_in": "r²SCAN", "starting_structure": "a guess, made by putting other elements into another crystal's structure, and relaxing or resizing it with learned potentials"}, "values": {"unscreened_plasma_energy_of_free_electrons_eV": 2.6, "least_unscreened_plasma_energy_over_polarisations_eV": 1.72, "polarisation_of_plasmon_and_onset": "along a", "lowest_plasmon_eV": 15.17, "interband_onset_eV": null, "reflectance_percent": {"450 nm": 51, "550 nm": 50, "633 nm": 53, "650 nm": 53}, "permittivity_at_633_nm": {"ε1": 5.8, "ε2": 22}, "interband_ε2": {"0.5 eV": 38, "0.75 eV": 25, "1 eV": 30, "1.25 eV": 27, "1.5 eV": 25, "2 eV": 21, "3 eV": 18, "5 eV": 10}, "colour_CIELAB": {"L*": 77, "a*": 2, "b*": 0, "C*": 2}, "sunlight_absorbed_by_an_opaque_piece_percent": 46, "daylight_through_a_10_nm_film_percent": 22, "width_of_hyperbolic_range_eV": 0.0, "absorption_of_a_small_sphere_in_water_um2_per_um3": {"400 to 700 nm": 12, "700 to 1350 nm": 4.2}, "mean_interband_ε2_from_800_to_2500_nm": 28}, "ground_state": {"method": "r²SCAN", "program": "dft", "energy_above_hull_meV_per_atom": 71, "magnetic_order": "none"}, "notes_on_the_results": {"notes": ["The free electrons' plasma energy is 2.60 eV (3.6 along a, 2.1 along b and 1.7 along c). The plasmon is given for light polarised along a, where the crystal conducts best. That polarisation's ε₁ first rises through zero at 0.87 eV, but with an ε₂ of 36 that is too damped to count as a plasmon. The lowest zero that is sharp, or has little loss, is the plasmon at 15.17 eV.", "For light polarised along a, the ε₂ of the transitions between bands is already over 1 at 0.3 eV, the lowest energy that is looked at, so no onset is given. A clear window, in which it stays under 1 just above the plasmon, is looked for only where the plasmon lies under 5 eV.", "At 633 nm, by axis, ε is −2.6 + 18i along a, 7.6 + 23i along b and 12 + 24i along c. Depending on the polarisation, it reflects 55% along a, 52% along b and 52% along c, a contrast of 3 points.", "The absorption of a small sphere of it in water has no strong, clear peak between 0.5 and 5 eV, but rises to 52 μm² per μm³ by 5 eV. The sphere's plasmon needs ε₁ near −3.5 and a small ε₂.", "From 2.83 eV to 4.46 eV, ε₁ is negative for one polarisation and positive for another, and that is the widest of several such stretches. But to count as hyperbolic it has to be larger in size than ε₂ in both, and no such range is 0.05 eV wide. Within that stretch it comes nearest at 3.34 eV, where ε is 3.8 + 15i along a, −3.2 + 15i along b and −3.7 + 15i along c.", "The remaining notes are on the crystal's structure and ground state.", "The crystal lies 71 meV per atom above another structure of this formula, one built by analogy with a form of Lu₃CoGa₅, in space group P-62m."]}, "run_times": {"this_property": ["r²SCAN single point with independent-particle optics (9 atoms, 420 k-points, 210-point k-mesh for the optics, 125 bands, k·p interpolation between the k-points): 2.2 min on 4 vCPUs (Intel Xeon)."]}}